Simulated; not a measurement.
{"formula": "NiCu8Zn3", "space_group": "Pm", "property": "relaxed structure and formation energy", "method": {"name": "r²SCAN", "program": "dft", "known_error": "On alloys and other crystals with few anions or none in our tests, it missed measured formation enthalpies by 0.05 eV per atom and volumes by 1.5% on average. Its competing phases and elements may have used any of our builds. Put on one zero, their energies agreed within 0.13 meV per atom in nine of ten, but about one magnetic run in fifty ended in another state."}, "notes": ["A learned potential took the relaxation's first steps, and DFT finished it. No distortion of lower symmetry was looked for, except any that an order of spins or orbitals brings, so the crystal may be unstable against one.", "The hull is built from a list of measured and predicted phases of these elements, in the same method. Most of those were relaxed by a learned potential and then loosely by DFT, which in a few left the potential's cell as it was.", "In our tests the cohesive energies of 22 transition metals missed by 0.4 eV per atom on average, and a compound carries its elements' errors in proportion.", "The states at the Fermi level are averaged over about 0.1 eV.", "A label such as Cu1 counts that element's sites, in the structure's order.", "The formation energy is relative to ferromagnetic fcc Ni, fcc Cu and hcp Zn.", "Our list of phases has no other structure of this formula, so none was compared."], "structure": {"cell": {"a": 7.136, "b": 2.584, "c": 7.693, "beta": 90.07}, "sites": [["Ni", "1a", 0, 0, 0], ["Cu", "1a", 0.0015, 0, 0.3377], ["Cu", "1a", 0.5001, 0, 0.0025], ["Cu", "1a", 0.5006, 0, 0.672], ["Cu", "1a", 0.9942, 0, 0.669], ["Cu", "1b", 0.243, 0.5, 0.1682], ["Cu", "1b", 0.2439, 0.5, 0.5059], ["Cu", "1b", 0.7495, 0.5, 0.503], ["Cu", "1b", 0.7511, 0.5, 0.8347], ["Zn", "1a", 0.4917, 0, 0.3391], ["Zn", "1b", 0.2434, 0.5, 0.8384], ["Zn", "1b", 0.7617, 0.5, 0.1629]], "relaxed_in": "r²SCAN", "before_relaxation": {"source": "a calculated one from the Alexandria database", "space_group": "Pm", "cell": {"a": 7.235, "b": 2.627, "c": 7.795, "beta": 90.46}, "sites": [["Ni", "1a", 0, 0, 0], ["Cu", "1a", 0.002, 0, 0.3381], ["Cu", "1a", 0.5006, 0, 0.0028], ["Cu", "1a", 0.5008, 0, 0.6722], ["Cu", "1a", 0.9936, 0, 0.6692], ["Cu", "1b", 0.2426, 0.5, 0.1681], ["Cu", "1b", 0.2434, 0.5, 0.5067], ["Cu", "1b", 0.749, 0.5, 0.5029], ["Cu", "1b", 0.7511, 0.5, 0.8348], ["Zn", "1a", 0.4903, 0, 0.3397], ["Zn", "1b", 0.2438, 0.5, 0.8385], ["Zn", "1b", 0.7622, 0.5, 0.163]]}}, "values": {"formation_energy_eV_per_atom": -0.059, "energy_above_hull_meV_per_atom": 33, "cohesive_energy_eV_per_atom": 3.41, "band_gap_eV": 0.0, "states_at_fermi_level_per_eV_per_atom": 0.31, "unenhanced_sommerfeld_coefficient_mJ_per_K2_per_mol_of_atoms": 0.72, "density_g_per_cm3": 8.93, "volume_Å3_per_atom": 11.82, "magnetic_order": "none", "dimensions_of_bonding": 3, "is_polar": true, "nearest_neighbours_Å": {"Ni–Zn": 2.48, "Cu–Cu": 2.51, "Cu–Zn": 2.53}, "neighbours": {"Ni": "4 Zn (2 at 2.48 and 2 at 2.50 Å), 6 Cu at 2.52 to 2.60 Å and 2 Ni at 2.58 Å [cuboctahedron]", "Cu1 and Cu4": "9 Cu at 2.51 to 2.58 Å, 2 Zn at 2.53 to 2.55 Å and 1 Ni at 2.55 to 2.60 Å [cuboctahedron]", "Cu2": "7 Cu (1 at 2.54, 2 at 2.56 and 4 at 2.58 Å) and 5 Zn (2 at 2.57, 2 at 2.58 and 1 at 2.59 Å) [cuboctahedron]", "Cu3, Cu6 and Cu7": "9 Cu at 2.52 to 2.60 Å and 3 Zn at 2.54 to 2.62 Å [cuboctahedron]", "Cu5": "7 Cu (2 at 2.52, 4 at 2.58 and 1 at 2.60 Å), 2 Ni at 2.52 Å and 3 Zn (1 at 2.54 and 2 at 2.56 Å) [cuboctahedron]", "Cu8": "9 Cu at 2.51 to 2.58 Å, 1 Zn at 2.53 Å and 2 Ni at 2.54 Å [cuboctahedron]", "Zn1": "8 Cu at 2.54 to 2.59 Å and 4 Zn (2 at 2.58 and 2 at 2.69 Å) [cuboctahedron]", "Zn2": "2 Ni at 2.50 Å, 8 Cu at 2.54 to 2.58 Å and 2 Zn at 2.58 Å [cuboctahedron]", "Zn3": "2 Ni at 2.48 Å, 6 Cu (3 at 2.53, 2 at 2.58 and 1 at 2.62 Å) and 4 Zn (2 at 2.58 and 2 at 2.69 Å) [cuboctahedron]"}, "lowest_mixture_of_other_formulas": [{"formula": "Cu3Zn", "space_group": "Pm-3m", "share_of_atoms": 0.667, "formation_energy_eV_per_atom": -0.076, "structure_is_by_analogy": true}, {"formula": "NiZn", "space_group": "P4/mmm", "share_of_atoms": 0.167, "formation_energy_eV_per_atom": -0.254, "structure_is_from": "the Materials Project"}, {"formula": "Cu", "share_of_atoms": 0.167}], "energy_above_that_mixture_meV_per_atom": 33}, "notes_on_the_results": {"notes": ["No lower state came from starting with parallel or opposed spins."]}, "run_times": {"relaxation_and_ground_state": ["The learned potential PET-OMat, first guess at the structure, which DFT may not use (12 atoms): 8 s on 4 vCPUs (Intel Xeon).", "r²SCAN single point, 5 runs (12 atoms): from 36 s (240 k-points, light settings) to 45 s (270 k-points, light settings) on 4 vCPUs, summing to 3.5 min.", "r²SCAN single point, 9 runs: from 18 s (12 atoms, 240 k-points, spin-polarised, light settings) to 52 s (24 atoms, 135 k-points, spin-polarised, light settings) on 16 vCPUs, summing to 4.8 min.", "r²SCAN relaxation, 2 runs (12 atoms): 26 s (264 k-points, 6 steps) and 34 s (650 k-points, 4 steps) on 16 vCPUs.", "r²SCAN single point with band energies (12 atoms, 330 k-points, bands at 432 k-points): 46 s on 16 vCPUs (Intel Xeon).", "Together these used 2.0 vCPU-hours."]}}